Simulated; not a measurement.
{"formula": "NaVO3", "space_group": "Pnma", "property": "Seebeck coefficient against doping and temperature", "of": {"carriers": "electrons"}, "method": {"name": "Boltzmann equation at a constant relaxation time, on r²SCAN's bands with spin–orbit coupling", "program": "The DFT code and BoltzTraP2 26.3.1", "known_error": "In our only tests with gaps over 1 eV in r²SCAN, on three oxides and TiCoSb, whose gaps reach 2.2 eV, it fell short of all 14 measured coefficients, typically by a third. Our checks add no k-points between the lines that a note describes, so a value can occasionally be off by several times what they show, above all where many bands cross near an edge, as in a supercell."}, "notes": ["Each mass is that of one parabolic band with as many electrons and the same conductivity or Seebeck coefficient.", "While one sign of carrier conducts, the coefficient depends on how the relaxation time changes with energy, and not on its length. The second set of values has scattering in proportion to the density of states, which in doped crystals missed measurements by more, nearly always falling short, and sometimes had the wrong sign.", "Doping only moves the Fermi level in the static crystal's bands, which is crude at 10²¹ per cm³. Phonon drag and polarons are left out, and whether the crystal can be so doped or so heated isn't calculated.", "The remaining notes are on the crystal's structure and ground state.", "A real form can lie above another if it is made at high pressure or temperature. DFT can also misrank two forms, as r²SCAN puts rutile above anatase, and hcp Co above bcc.", "In a chromate or an alkali metal's vanadate, the gap in r²SCAN can be too wide, as four were by 15 to 23% in our tests."], "caution": "Some of these results are doubtful; see the notes after them.", "values": {"net_doping_per_cm3": [1e+18, 1e+19, 1e+20, 1e+21], "seebeck_coefficient_microvolt_per_K": {"300 K": [-792, -594, -397, -208], "600 K": [-854, -656, -457, -259], "900 K": [-873, -674, -476, -276]}, "seebeck_coefficient_with_scattering_by_density_of_states_microvolt_per_K": {"300 K": [-757, -559, -364, -198], "600 K": [-877, -678, -481, -288], "900 K": [-899, -701, -502, -303]}, "seebeck_coefficient_by_axis_microvolt_per_K": {"a": {"300 K": [null, null, null, null], "600 K": [null, null, null, null], "900 K": [null, null, null, null]}, "b": {"300 K": [-808, -610, -412, -222], "600 K": [-864, -666, -467, -268], "900 K": [-879, -681, -482, -281]}, "c": {"300 K": [-740, -542, -344, -144], "600 K": [-776, -578, -379, -176], "900 K": [-793, -594, -396, -192]}}, "conductivity_over_relaxation_time_1e18_per_ohm_m_s": {"300 K": [0.0047, 0.047, 0.46, 4.5], "600 K": [0.0045, 0.045, 0.45, 4.4], "900 K": [0.0043, 0.043, 0.43, 4.3]}, "conductivity_over_relaxation_time_by_axis_1e18_per_ohm_m_s": {"a": {"300 K": [null, null, null, null], "600 K": [null, null, null, null], "900 K": [null, null, null, null]}, "b": {"300 K": [0.011, 0.11, 1.1, 11], "600 K": [0.012, 0.12, 1.2, 12], "900 K": [0.012, 0.12, 1.2, 12]}, "c": {"300 K": [0.0017, 0.017, 0.17, 1.5], "600 K": [0.00096, 0.0096, 0.095, 0.84], "900 K": [0.00064, 0.0064, 0.063, 0.57]}}, "fermi_level_above_the_conduction_band_bottom_eV": {"300 K": [-0.17, -0.11, -0.05, 0.02], "600 K": [-0.4, -0.28, -0.16, -0.03], "900 K": [-0.63, -0.46, -0.27, -0.09]}, "conductivity_mass_in_electron_masses": {"300 K": [6.0, 6.0, 6.1, 6.3], "600 K": [6.3, 6.3, 6.3, 6.4], "900 K": [6.5, 6.5, 6.5, 6.5]}, "seebeck_mass_in_electron_masses": {"300 K": [10, 10, 10, 10], "600 K": [8.2, 8.2, 8.1, 7.9], "900 K": [6.3, 6.3, 6.3, 6.0]}, "highest_power_factor_over_relaxation_time_1e10_W_per_m_K2_s": {"300 K": 19, "600 K": 30, "900 K": 33}, "doping_at_that_power_factor_per_cm3": {"300 K": 1e+21, "600 K": 1e+21, "900 K": 1e+21}, "seebeck_coefficient_at_that_power_factor_microvolt_per_K": {"300 K": -208, "600 K": -259, "900 K": -276}, "gap_of_these_bands_eV": 3.37}, "structure": {"cell": {"a": 14.3, "b": 3.591, "c": 5.336}, "sites": [["Na", "4c", 0.1722, 0.25, 0.1171], ["V", "4c", 0.4142, 0.25, 0.0749], ["O", "4c", 0.0524, 0.25, 0.4997], ["O", "4c", 0.3152, 0.25, 0.9128], ["O", "4c", 0.3893, 0.25, 0.373]], "relaxed_in": "r²SCAN", "starting_structure": "a measured one from the Crystallography Open Database"}, "ground_state": {"method": "r²SCAN", "program": "dft", "energy_above_hull_meV_per_atom": 10, "magnetic_order": "none"}, "notes_on_the_results": {"notes": ["The electrons are so heavy that they may hop rather than move in bands, which the calculation assumes.", "The bands have a gap of 3.37 eV, against a gap of 3.37 eV without spin–orbit coupling.", "The sums count the calculated bands' states within 1.2 eV of the band edges, with BoltzTraP2's limit on the Fermi function's argument (fd._FD_XMAX) set to 60. For the second set, our script finds the mean squared velocity at each energy in bins of 0.005 meV, on up to eight randomly shifted k-meshes.", "BoltzTraP2 interpolated the bands from 630 k-points that symmetry leaves distinct, and misses further points near the edges by about 1 meV. The crystal's lattice planes lie up to 14.3 Å apart, so each k-point near a band edge was put on a line of 16 across the zone, at right angles to those planes. As a check, the sums were repeated with lines of half as many, and with a Fourier series that is smoother from one line to the next, each time with other random shifts. That changes the given tables of Seebeck coefficients and conductivities by 1% or less, with a coefficient's size taken as at least 86 μV/K and at most 500. Any that it changes by over 5%, or doesn't give, is null, as is an axis's coefficient wherever its conductivity is. So is any mass or power factor that rests on one, or itself changes by over 10%, or whose best doping isn't settled.", "The values without an axis are for grains of all orientations side by side. It can conduct under 5% as well along a and along c as it does at best, so the coefficient there is of little use.", "The highest power factor is sought among the dopings of 10¹⁷ to 10²¹ per cm³ that give the coefficient the carriers' own sign, and leave the Fermi level within 0.5 eV of the gap. At 300, 600 and 900 K it is still rising at one of those limits.", "The remaining notes are on the crystal's structure and ground state.", "The crystal lies 10 meV per atom above another structure of this formula, one from the Materials Project in space group C2/c."]}, "run_times": {"this_property": ["r²SCAN+SOC single point with band energies, 2 runs (20 atoms, 40 k-points): 28 s (bands at 36 k-points) and 77 s (bands at 144 k-points) on 16 vCPUs (Intel Xeon).", "r²SCAN+SOC single point with band energies, 3 runs (20 atoms, 40 k-points): from 31 s (bands at 165 k-points) to 45 s (bands at 166 k-points) on 16 vCPUs, summing to 1.9 min.", "BoltzTraP2, band interpolation and Boltzmann transport, 3 runs (20 atoms, 22 bands): from 30 s (350 irreducible k-points) to 49 s (630 irreducible k-points) on 4 vCPUs (AMD EPYC), summing to 2.0 min.", "Together these used 66 vCPU-minutes."]}}